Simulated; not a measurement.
{"formula": "Sr2Pt4SnSi3", "space_group": "P-4m2", "property": "Mössbauer parameters", "of": {"nucleus": "119Sn"}, "method": {"name": "r²SCAN", "program": "dft", "known_error": "In our tests its isomer shifts missed 27 measured ones by 0.12 mm/s on average, and its splittings were typically a quarter off, and too large for tin(II)."}, "notes": ["The parameters are for atoms at rest. Velocities are for the γ ray of 23.87 keV. The splitting has the sign of eQVzz, for the excited level's tabulated quadrupole moment Q of −132 mb (Stone, IAEA, INDC(NDS)-0833, 2021).", "The isomer shift is against CaSnO₃ or SnO₂, from the density at the nucleus by a straight line that is fitted to the measured shifts of 27 sites. How well it ranks similar crystals hasn't been tested.", "Spin–orbit coupling is left out, which can move the gradients at and beside Pt and Sn. In our tests it moved some heavy elements' by next to nothing, and Bi's in Bi₂Se₃ by over half."], "structure": {"cell": {"a": 4.38, "c": 10.133}, "sites": [["Sr", "2g", 0, 0.5, 0.2449], ["Pt", "1a", 0, 0, 0], ["Pt", "1b", 0.5, 0.5, 0], ["Pt", "2g", 0, 0.5, 0.6427], ["Sn", "1c", 0.5, 0.5, 0.5], ["Si", "1d", 0, 0, 0.5], ["Si", "2g", 0, 0.5, 0.8826]], "relaxed_in": "r²SCAN", "starting_structure": "a calculated one from the Alexandria database"}, "values": {"sites": {"Sn": {"isomer_shift_mm_per_s": 1.64, "quadrupole_splitting_mm_per_s": 1.22, "Vzz_1e21_V_per_m2": -14.7, "asymmetry": 0, "Vzz_axis": "along c"}}}, "ground_state": {"method": "r²SCAN", "program": "dft", "energy_above_hull_meV_per_atom": 59, "magnetic_order": "none"}, "notes_on_the_results": {"notes": ["By Löwdin's projections, Sn's valence shell holds 1.30 s and 2.68 p electrons, of which the p orbital along the axis of Vzz holds 1.03 electrons, and the two across it 0.83 each on average. These counts move charge from anions to cations, so they compare only between sites with like neighbours, and to about 0.03 electron. In our tests such counts followed large changes of a gradient, but not always those of about 10%. In a few test crystals an s electron was worth about +3.6 mm/s of shift, and a p electron −0.4."]}, "run_times": {"this_property": ["r²SCAN single point with electric field gradients (10 atoms, 2,028 k-points): 20 s on 16 vCPUs (AMD EPYC).", "r²SCAN single point with electric field gradients (10 atoms, 968 k-points): 39 s on 4 vCPUs (AMD EPYC).", "r²SCAN single point (10 atoms, 486 k-points): 31 s on 4 vCPUs (AMD EPYC).", "Together these used 10 vCPU-minutes."]}}